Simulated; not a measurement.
{"formula": "Ba2Au4Ge5", "space_group": "Fmmm", "property": "electric field gradients and quadrupole couplings", "method": {"name": "r²SCAN", "program": "dft", "known_error": "These runs use's own PAW data, which differ from the ground state's."}, "notes": ["The gradients are for atoms at rest. Vzz is the tensor's principal value of largest size. A coupling is the size of eQVzz/h, for the isotope's tabulated quadrupole moment Q (Stone, IAEA, INDC(NDS)-0833, 2021). A site's number counts its element's sites in the structure's order.", "Spin–orbit coupling is left out, which can move the gradients at and beside Au. In our tests it moved some heavy elements' by next to nothing, and Bi's in Bi₂Se₃ by over half."], "caution": "Some of these results are doubtful; see the notes after them.", "values": {"sites": {"Ba": {"Vzz_1e21_V_per_m2": 4.89, "asymmetry": 0.69, "isotope": "137Ba", "quadrupole_coupling_size_MHz": 27.9, "highest_NQR_line_MHz": 15.0}, "Au": {"Vzz_1e21_V_per_m2": -13.6, "asymmetry": 0.83, "Vzz_axis": "towards a neighbouring Ge", "isotope": "197Au", "quadrupole_coupling_size_MHz": 179, "highest_NQR_line_MHz": 99.5}, "Ge1": {"Vzz_1e21_V_per_m2": -10.0, "asymmetry": 0.02, "isotope": "73Ge", "quadrupole_coupling_size_MHz": 47.6, "highest_NQR_line_MHz": 7.93}, "Ge2": {"Vzz_1e21_V_per_m2": -8.48, "asymmetry": 0.84, "isotope": "73Ge", "quadrupole_coupling_size_MHz": 40.2, "highest_NQR_line_MHz": 6.3}, "Ge3": {"Vzz_1e21_V_per_m2": 7.29, "asymmetry": 0.98, "isotope": "73Ge", "quadrupole_coupling_size_MHz": 34.6, "highest_NQR_line_MHz": 5.28}}}, "structure": {"cell": {"a": 6.354, "b": 10.446, "c": 15.392}, "sites": [["Ba", "8i", 0, 0, 0.3621], ["Au", "16m", 0, 0.1421, 0.141], ["Ge", "4a", 0, 0, 0], ["Ge", "8e", 0.25, 0.25, 0], ["Ge", "8f", 0.25, 0.25, 0.25]], "relaxed_in": "r²SCAN", "starting_structure": "a calculated one from the Alexandria database"}, "ground_state": {"method": "r²SCAN", "program": "dft", "energy_above_hull_meV_per_atom": 135, "magnetic_order": "none"}, "notes_on_the_results": {"notes": ["By Löwdin's projections in the DFT code, Au's d orbitals hold 9.59 electrons, and dxy + dx²−y² − (dxz + dyz)/2 − dz² is +0.10, with z along the axis of Vzz. These counts move charge from anions to cations, so they compare only between sites with like neighbours, and to about 0.03 electron. A positive imbalance makes Vzz more positive, but uneven p orbitals, which aren't counted, often outweigh it.", "The gradient at Au is less sure than the known error says. Those of linear gold(I) were 11 to 38% too small, and those of square-planar gold(III) up to 1.9 mm/s off, most of all where the measured one is near zero.", "At Ba, Ge1, Ge2 and Ge3, a coarser mesh of k-points may change the gradient by up to a quarter, or by 0.04 × 10²¹ V/m² where it is small.", "Where the asymmetry is near 1, Vzz's sign and axis say little."]}, "run_times": {"this_property": ["r²SCAN single point with electric field gradients (11 atoms, 720 k-points): 66 s on 4 vCPUs (Intel Xeon).", "r²SCAN single point with electric field gradients on a coarser k-mesh as a check (11 atoms, 384 k-points): 72 s on 4 vCPUs (Intel Xeon).", "r²SCAN single point (11 atoms, 384 k-points): 18 s on 16 vCPUs (Intel Xeon).", "Together these used 14 vCPU-minutes."]}}